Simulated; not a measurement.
{"formula": "C4H4Ag2O4S", "space_group": "P2_1/c", "property": "band gap", "method": {"name": "HSE06, without phonons or spin–orbit coupling, but for the values that name the coupling", "program": "dft", "known_error": "In our tests on 80 compounds of Cu or Ag, HSE06 missed the measured gap by 0.35 eV on average, and was usually too narrow."}, "notes": ["HSE06's band edges were sought on its k-mesh, at points where the ground state's bands lie at or near their edges, and where its own levels pointed to a narrower gap. So a place that symmetry doesn't fix is usually taken from those bands, and is only rough.", "Coordinates of k are in the reciprocal axes of the conventional cell."], "values": {"band_gap_eV": 3.85, "gap_type": "indirect", "valence_top_at": "near k = (0.28, 0.06, −0.46)", "conduction_bottom_at": "Γ", "least_direct_gap_eV": 4.07, "least_direct_gap_at": "near k = (0.13, 0, −0.2)", "band_gap_with_spin_orbit_eV": 3.83}, "structure": {"cell": {"a": 5.133, "b": 20.441, "c": 6.522, "beta": 109.59}, "sites": [["Ag", "4e", 0.1138, 0.0957, 0.1142], ["Ag", "4e", 0.1703, 0.6528, 0.1256], ["H", "4e", 0.4339, 0.0646, 0.5708], ["H", "4e", 0.4035, 0.564, 0.643], ["H", "4e", 0.4387, 0.6911, 0.5418], ["H", "4e", 0.5049, 0.1943, 0.6756], ["C", "4e", 0.2378, 0.2431, 0.2844], ["C", "4e", 0.2672, 0.5058, 0.238], ["C", "4e", 0.3968, 0.0602, 0.7259], ["C", "4e", 0.4017, 0.1944, 0.7971], ["O", "4e", 0.0088, 0.7477, 0.2233], ["O", "4e", 0.0329, 0.5065, 0.2593], ["O", "4e", 0.3645, 0.1899, 0.287], ["O", "4e", 0.4068, 0.5555, 0.2273], ["S", "4e", 0.1694, 0.1251, 0.7539]], "relaxed_in": "r²SCAN+rVV10", "starting_structure": "a measured one from the Crystallography Open Database"}, "ground_state": {"method": "r²SCAN+rVV10", "program": "dft", "energy_above_hull_meV_per_atom": 204, "band_gap_eV": 2.75, "magnetic_order": "none"}, "notes_on_the_results": {"notes": ["The gap with spin–orbit coupling is HSE06's, less the 0.02 eV that the coupling takes from the gap in r²SCAN on this structure."]}, "run_times": {"this_property": ["HSE06 single point with band energies (60 atoms, 20 k-points, bands at 8 k-points): 57 s on 32 vCPUs (AMD EPYC).", "r²SCAN single point, 2 runs (60 atoms): 12 s (20 k-points) and 30 s (60 k-points) on 16 vCPUs (AMD EPYC).", "r²SCAN single point with band energies, 3 runs (60 atoms, 20 k-points): from 19 s (bands at 17 k-points) to 26 s (bands at 52 k-points) on 16 vCPUs (AMD EPYC), summing to 68 s.", "r²SCAN+SOC single point with band energies (60 atoms, 20 k-points, with a search for the band edges over many further k-points): 41 s on 16 vCPUs (AMD EPYC).", "Together these used 71 vCPU-minutes.", "Of these, the runs added for a study of the band edges with spin–orbit coupling (methods run: r²SCAN, r²SCAN+SOC) used 40 vCPU-minutes.", "A calculation may also rest on runs that weren't added for it."]}}